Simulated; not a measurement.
{"title": "A matched pair for the selective deposition of Mo: MoOF₄, with no inhibitor, on Mo(110) and on Si₃N₄", "precursor": "MoOF₄ [tetrafluorooxomolybdenum]", "co-reactant": "H₂ [hydrogen]", "series": ["Selective deposition: each precursor, with no inhibitor, on two surfaces. The first is bare Mo(110), and the second is amorphous Si₃N₄ with 4.3 NH₂ and 4.3 NH per nm²", "Selective deposition: MoOF₄ [tetrafluorooxomolybdenum], with no inhibitor, on two surfaces. The first is bare Mo(110), and the second is each member in turn"], "method": "Plane-wave PAW DFT, on periodic slabs. Learned potentials quenched any glass and proposed the poses and paths, and r²SCAN+rVV10 refined the lowest, so it gives the structures, bond lengths and charges. The other functionals' energies are single points on those structures, with hybrids only where the slab has a gap. A lower pose or path may exist, and only a few sorts of first reaction were searched.", "known_errors": "Such calculations failed our test of whether they predict a measured selectivity. A kinetic rule, which we fixed beforehand, turned their energies into a call of growth on one surface, on the other, or with no selectivity. It was right for 22 of 50 published cases (44%), where always saying “no selectivity” is right for 25. Of the 25 selective cases it got 6 and had 3 backwards, and it called 9 of the other 25 selective. Where all the functionals agreed it was right for 19 of 38. On 24 further cases it got 11, as does that same guess. This tests the slabs, the energies and that rule together, and says nothing of any one energy's accuracy. The simpler comparisons of rates that are given here weren't tested themselves, and neither they nor the methods' agreement should be read as a forecast of whether or where a film grows. Each surface is one small, ideal patch, which is taken to stay as it is. A rate is that of the most reactive site that was found, however scarce, so a face with few such sites can seem as reactive as one with many. Steps, grain boundaries, dirt, later reactions, the precursor's decomposition in the gas and the growth of nuclei are left out, so a ratio of first steps' rates isn't a film's selectivity. This method's transition states missed our check against measurements: r²SCAN+rVV10 put 18 of 19, mostly of small molecules on silicon and metals, lower against the gas than experiments do, and was off by 0.38 eV on average (76% of their mean size, or 3.7 decades in a rate at 250 °C), and rev-vdW-DF2 by 0.30 eV (59%). A second check judged r²SCAN+rVV10's mean errors by pass marks that we fixed beforehand. Its measurements are mostly of small molecules, and its desorptions mostly of weakly bound ones, near 200 K. The 55 free-energy barriers to desorption from metals were 22% off, mostly too high, which passes, but is no better than guessing one value for all (rev-vdW-DF2 was 30% off, mostly too low, and misses). Without Au and Ag r²SCAN+rVV10's error is 32%, which would miss. The 31 on bare oxides and graphite were 18% off, which passes (rev-vdW-DF2 was 29% off, and misses). The 20 prefactors of desorption were 1.5 decades off, mostly too high, which only just passes, but is no better than guessing one value for all. The 16 free-energy barriers to a first reaction on metals were 26% off, mostly too low, which misses (rev-vdW-DF2 was 26% off, mostly too low, and misses). The 14 free-energy barriers to a layer's decomposition on metals were 51% off, mostly too high, which misses, and is no better than guessing one value for all (rev-vdW-DF2 was 50% off, and misses). The worst was four times too high, in a perfect layer that left its fragments no free site, and 3 more layers gave no value. The 10 chances that a precursor reacts at a collision were 4.2 decades off, too high in 8, which misses, and is no better than guessing one value for all (rev-vdW-DF2 was 4.0 decades off, too high in 8, and misses). About half of those references are our estimates from the dose that saturates a face, whereas the calculation is for its best site. The 12 chances that H₂ or CH₄ reacts at a collision with a metal were 1.6 decades off, too high in 12, which passes (rev-vdW-DF2 was 1.0 decades off, too high in 10, and passes). The 43 full layers' densities were 27% off, which misses. On metals the outcome was right for 42 of 43 molecules that react on heating, and 18 of 27 that leave whole, which misses. Another 5 of its slowest cases hadn't ended. No rate was checked for a precursor of Mo, Ru or Hf, on a native oxide, or for any precursor on a layer. The Si₃N₄ slab isn't in its lowest form. The values here count from the slab as it was prepared, unless they say otherwise.", "definitions": "Energies are electronic ones, in eV, with no zero-point term. A binding energy, a top and a reaction energy count from the surface and the molecule apart, and are negative where they lie lower. A reaction's top is its highest saddle, or what stands in for one, and its products may lie higher still. Its barrier is that top above the whole molecule's bound state, as it's given. No barrier was searched between that state and the gas or a path's start, so the desorption barrier is taken as the binding's size. A reaction's values are those of the site where its path was followed, and its product may lie lower at another. A table of the fastest reaction's rates takes each method's own fastest at each temperature. A star marks what is bound to the surface, and ·H a molecule or ligand that has taken up a hydrogen.", "rates": {"about": "Rates are by transition-state theory, from each named method's energies on r²SCAN+rVV10's structures, with a value for each temperature. The spread is the range of the methods' logarithms. rev-vdW-DF2 and optB88-vdW are close kin, so their agreement shows little. Gases are ideal, with their translation, rigid rotation, symmetry number and spin. Calculated vibrations are r²SCAN+rVV10's harmonic ones, of the whole molecule and of the surface's light atoms that it engages. A small imaginary one counts as real, and any under 50 cm⁻¹ is raised to that. Estimated vibrations come from a rule of ours, which turns a gas's rigid motions into soft vibrations and is fitted to calculated ones, so their prefactors are only typical ones. On 919 calculated states, most of them outside that fit, it misses the free energy's thermal part by 12% on average (about 13-fold in a rate at 280 °C), and by far more with bulky ligands, so it's shifted to match a like calculated state where there is one. Where H₂ meets a precursor's fragment, the estimate for a top or an added product is instead the median of the like calculated ones, which misses those by 7% on average. Every site is taken to cover 0.2 nm², to match the calculated one, to ignore its neighbours and to trap each molecule that strikes it while it's empty. Desorption follows from that by detailed balance. “At once” marks a constant over kT/h, about 10¹³ s⁻¹, where this theory fails and no spread is given. A reaction's rate is how fast an unreacted site is converted for good, if that were its only reaction. A product can fall back until its by-product leaves, or until a further step uses it up, which is assumed to take a second. Only the time that a site spends unreacted is counted, so a rate can exceed that step's. An H atom that splits off an arriving molecule on a metal is assumed not to return. The rate includes the wait for a molecule, so it can't exceed the collisions, and methods that all reach that limit may still differ on the barrier. Tunnelling, other conformers and a weakly bound molecule's free gliding are left out, so the spread isn't the whole error. These are single steps on an ideal face, and not rates of growth.", "celsius": [250, 400, 550], "pressures_Pa": {"precursor": 10, "co-reactant": 100}}, "surfaces": {"Mo(110)": {"is": "bare Mo(110)", "work_function_eV": {"r²SCAN+rVV10": 4.74}}, "Si₃N₄": {"is": "amorphous Si₃N₄ with 4.3 NH₂ and 4.3 NH per nm²", "note": "This is one patch of 1.2 nm² of one glass, whose sites differ from each other and from other patches'. Its top has tetrahedra that share an edge, which may be unusually reactive.", "slab's_band_edges_from_the_vacuum_eV": {"r²SCAN+rVV10": {"highest_filled": -4.53, "lowest_empty": -0.76}, "HSE06-D3(BJ)": {"highest_filled": -5.15, "lowest_empty": -0.75}}}}, "precursor_on_the_clean_surfaces": {"Mo(110)": {"cell": "1.12 nm², 64 atoms before the gas, 3×3 k-points and 570 eV", "whole_molecule": "No adsorbed state in which it stays whole is given.", "fastest_reaction_by_r²SCAN+rVV10_at_400_C": {"equation": "MoOF₄ → MoOF₃* + F*", "doubts": ["Some of these results are doubtful; see the notes after them."], "sort": "scission of its Mo–F bond", "bader_charge_of_the_gas's_atoms_at_its_end_e": -2.09, "reaction_energy_eV": {"r²SCAN+rVV10": -4.78, "rev-vdW-DF2": -4.22, "optB88-vdW": -4.32, "spread": "0.56 eV (12%)"}, "vibrations": "calculated", "notes_on_the_results": {"doubts": ["No barrier was found on the path to its product, so its rate is an upper limit.", "Its reaction energy is that of a lower form of the product, to which no way was calculated."]}}, "log10_rate_of_the_fastest_reaction_per_site_per_second": {"r²SCAN+rVV10": [4.2, 4.2, 4.1], "rev-vdW-DF2": [4.2, 4.2, 4.1], "optB88-vdW": [4.2, 4.2, 4.1], "spread": [0.0, 0.0, 0.0]}, "other_reactions": [{"equation": "MoOF₄ → MoF₄* + O*", "doubts": ["Some of these results are doubtful; see the notes after them."], "r²SCAN+rVV10": {"top_eV": -4.09, "reaction_energy_eV": -5.01}, "notes_on_the_results": {"doubts": ["Another proposed path, which might be lower, came to nothing in DFT.", "One of its bonds parts where no saddle was located, so its saddle is that of another stage."]}}], "notes_on_the_results": {"doubts": ["No bound state of the whole molecule was found, as the poses that DFT relaxed reacted."]}}, "Si₃N₄": {"cell": "1.16 nm², 105 atoms before the gas, 1×1 k-points and 570 eV", "doubts": ["Some of these results are doubtful; see the notes after them."], "whole_molecule": {"held_by": "1 bond between its Mo and the face's N and 1 hydrogen bond between its F and the face's H", "shortest_distances_Å": {"its Mo to the face's N": 2.41, "its F to the face's H": 2.14}, "bader_charge_of_the_bound_molecule_e": -0.18, "binding_energy_eV": {"r²SCAN+rVV10": -1.54, "rev-vdW-DF2": -1.34, "optB88-vdW": -1.53, "HSE06-D3(BJ)": -1.61, "spread": "0.27 eV (18%)"}, "vibrations": "calculated", "desorption": {"log10_prefactor_per_second_at_400_C": 16.9, "log10_rate_constant_per_second": {"r²SCAN+rVV10": [3.4, 6.4, 8.3], "rev-vdW-DF2": [5.3, 7.9, 9.5], "optB88-vdW": [3.5, 6.5, 8.4], "HSE06-D3(BJ)": [2.7, 5.9, 7.9], "spread": [2.6, 2.0, 1.6]}}}, "fastest_reaction_by_r²SCAN+rVV10_at_400_C": {"equation": "N–H* + MoOF₄ → N–MoOF₃* + HF", "sort": "exchange of its F with the face's N–H", "lengths_at_its_top_Å": {"N–H, parting": 4.7, "Mo–F, parting": 4.32, "Mo–N, forming": 1.88}, "barrier_eV": {"r²SCAN+rVV10": 0.87, "rev-vdW-DF2": 0.75, "optB88-vdW": 0.79, "HSE06-D3(BJ)": 0.76, "spread": "0.12 eV (14%)"}, "top_eV": {"r²SCAN+rVV10": -0.67, "rev-vdW-DF2": -0.59, "optB88-vdW": -0.74, "HSE06-D3(BJ)": -0.85, "spread": "0.26 eV (39%)"}, "reaction_energy_with_the_by_product_in_the_gas_eV": {"r²SCAN+rVV10": -0.35, "rev-vdW-DF2": -0.32, "optB88-vdW": -0.43, "HSE06-D3(BJ)": -0.65, "spread": "0.33 eV (94%)"}, "the_same_with_the_product_settled_to_a_lower_form_which_the_rates_do_not_use_eV": {"r²SCAN+rVV10": -0.56, "rev-vdW-DF2": -0.5, "optB88-vdW": -0.59, "HSE06-D3(BJ)": -0.81, "spread": "0.31 eV (55%)"}, "desorption_barrier_of_the_by_product_eV": {"r²SCAN+rVV10": 0.57, "rev-vdW-DF2": 0.54, "optB88-vdW": 0.57, "HSE06-D3(BJ)": 0.54, "spread": "0.03 eV (5%)"}, "vibrations": "calculated and estimated", "log10_prefactor_per_second_at_400_C": 14.2}, "log10_rate_of_the_fastest_reaction_per_site_per_second": {"r²SCAN+rVV10": [4.2, 4.1, 4.0], "rev-vdW-DF2": [4.2, 4.1, 3.9], "optB88-vdW": [4.2, 4.2, 4.1], "HSE06-D3(BJ)": [4.2, 4.2, 4.1], "spread": [0.0, 0.1, 0.2]}, "other_reactions": [{"equation": "MoOF₄ → MoOF₃* + F*, opening one of the face's Si–N bonds", "r²SCAN+rVV10": {"top_eV": -0.79, "reaction_energy_eV": -1.67}, "notes_on_the_results": {"doubts": ["At 400 °C its product mostly falls back."]}}, {"equation": "MoOF₄ → MoOF₃* + F*", "r²SCAN+rVV10": {"top_eV": -0.46, "reaction_energy_eV": -2.1}, "notes_on_the_results": {"doubts": ["Bonds other than its own changed too, and the energies include that."]}}, {"equation": "N–H* + MoOF₄ → N–MoF₄(OH)*", "doubts": ["Some of these results are doubtful; see the notes after them."], "r²SCAN+rVV10": {"top_eV": -0.23, "reaction_energy_eV": -0.33}, "notes_on_the_results": {"doubts": ["At 400 °C its product mostly falls back.", "Its saddle is very loose, or another motion's."]}}], "notes_on_the_results": {"doubts": ["In r²SCAN+rVV10 the bound molecule closes the slab's gap, so part of an electron has probably moved between them, and the binding may depend more than usual on the cell and the functional."]}}}, "co_reactant_on_the_clean_surface": {"Mo(110)": {"cell": "1.12 nm², 64 atoms before the gas, 3×3 k-points and 510 eV", "whole_molecule": {"held_by": "2 bonds between its H and the face's Mo", "shortest_distances_Å": {"its H to the face's Mo": 1.88}, "its_most_stretched_bond": "H–H, by 17%", "bader_charge_of_the_bound_molecule_e": -0.17, "binding_energy_eV": {"r²SCAN+rVV10": -0.5, "rev-vdW-DF2": -0.4, "optB88-vdW": -0.35, "spread": "0.15 eV (30%)"}, "vibrations": "calculated", "desorption": {"log10_prefactor_per_second_at_400_C": 14.4, "log10_rate_constant_per_second": {"r²SCAN+rVV10": [10.2, 11.2, 11.7], "rev-vdW-DF2": [11.1, 11.9, 12.3], "optB88-vdW": [11.6, 12.3, 12.6], "spread": [1.4, 1.1, 0.9]}}}, "fastest_reaction_by_r²SCAN+rVV10_at_400_C": {"equation": "H₂ → H* + H*", "doubts": ["Some of these results are doubtful; see the notes after them."], "sort": "scission of its H–H bond", "lengths_at_its_top_Å": {"H–H, parting": 1.06}, "bader_charge_of_the_gas's_atoms_at_its_end_e": -0.98, "barrier_eV": {"r²SCAN+rVV10": 0.05, "rev-vdW-DF2": 0.07, "optB88-vdW": 0.08, "spread": "0.03 eV"}, "top_eV": {"r²SCAN+rVV10": -0.45, "rev-vdW-DF2": -0.34, "optB88-vdW": -0.27, "spread": "0.18 eV (40%)"}, "reaction_energy_eV": {"r²SCAN+rVV10": -1.62, "rev-vdW-DF2": -1.41, "optB88-vdW": -1.33, "spread": "0.29 eV (18%)"}, "vibrations": "calculated", "log10_prefactor_per_second_at_400_C": 13.0, "notes_on_the_results": {"doubts": ["By r²SCAN+rVV10 at 400 °C its H could return within a second, so its rate holds only if that H is carried off."]}}, "log10_rate_of_the_fastest_reaction_per_site_per_second": {"r²SCAN+rVV10": [6.2, 6.2, 6.1], "rev-vdW-DF2": [6.2, 6.1, 6.0], "optB88-vdW": [6.2, 6.0, 5.9], "spread": [0.0, 0.2, 0.2]}}}, "co_reactant_on_what_the_precursor_leaves_at_250_C": {"Si₃N₄": {"the_fragment": "It's the product of N–H* + MoOF₄ → N–MoOF₃* + HF. The fragment is taken as given. By r²SCAN+rVV10 at 250 °C and 10 Pa it forms at 10^4.2 s⁻¹ for each site. An atom that is called the face's may be the fragment's.", "cell": "1.16 nm², 109 atoms before the gas, 1×1 k-points and 570 eV", "whole_molecule": {"held_by": "no bond or hydrogen bond, going by distances", "shortest_distances_Å": {"its H to the face's F": 2.53}, "bader_charge_of_the_bound_molecule_e": 0.0, "binding_energy_eV": {"r²SCAN+rVV10": -0.08, "rev-vdW-DF2": -0.08, "optB88-vdW": -0.11, "HSE06-D3(BJ)": -0.11, "spread": "0.03 eV"}, "vibrations": "calculated", "desorption": {"log10_prefactor_per_second_at_400_C": 12.8, "log10_rate_constant_per_second": {"r²SCAN+rVV10": ["at once", 13.0, 13.0], "rev-vdW-DF2": ["at once", 13.0, 13.0], "optB88-vdW": [12.8, 12.8, 12.8], "HSE06-D3(BJ)": [12.8, 12.8, 12.8], "spread": [null, 0.2, 0.2]}}}, "fastest_reaction_by_r²SCAN+rVV10_at_400_C": {"equation": "MoOF₃* + H₂ → MoHOF₂* + HF", "doubts": ["Where a top has no imaginary vibration, its softest one is taken as the reaction's.", "Some of these results are doubtful; see the notes after them."], "sort": "transfer of its hydrogen to the fragment's F", "lengths_at_its_top_Å": {"H–H, parting": 0.86, "Mo–F, parting": 1.93, "Mo–H, forming": 1.99}, "barrier_eV": {"r²SCAN+rVV10": 1.49, "rev-vdW-DF2": 1.47, "optB88-vdW": 1.53, "HSE06-D3(BJ)": 1.48, "spread": "0.06 eV (4%)"}, "top_eV": {"r²SCAN+rVV10": 1.41, "rev-vdW-DF2": 1.39, "optB88-vdW": 1.42, "HSE06-D3(BJ)": 1.38, "spread": "0.04 eV (3%)"}, "reaction_energy_with_the_by_product_in_the_gas_eV": {"r²SCAN+rVV10": 1.26, "rev-vdW-DF2": 1.18, "optB88-vdW": 1.25, "HSE06-D3(BJ)": 0.96, "spread": "0.30 eV (24%)"}, "desorption_barrier_of_the_by_product_eV": {"r²SCAN+rVV10": 0.55, "rev-vdW-DF2": 0.48, "optB88-vdW": 0.5, "HSE06-D3(BJ)": 0.45, "spread": "0.10 eV (18%)"}, "vibrations": "calculated", "log10_prefactor_per_second_at_400_C": 9.6, "notes_on_the_results": {"doubts": ["Its top has no imaginary vibration among the atoms that were moved, so it's very flat, or needs more of the face to move."]}}, "log10_rate_of_the_fastest_reaction_per_site_per_second": {"r²SCAN+rVV10": [-11.3, -8.2, -6.2], "rev-vdW-DF2": [-11.1, -8.0, -6.0], "optB88-vdW": [-11.4, -8.3, -6.2], "HSE06-D3(BJ)": [-11.0, -7.9, -6.0], "spread": [0.4, 0.4, 0.2]}, "other_reactions": [{"equation": "MoOF₃* + H₂ → MoHF₃(OH)*", "r²SCAN+rVV10": {"top_eV": 2.2, "reaction_energy_eV": 1.29}, "notes_on_the_results": {"doubts": ["At 400 °C its product mostly falls back."]}}]}}, "comparison": {"about": "These are calculated steps on ideal slabs, and no forecast of whether or where a film grows, even where the methods agree. A rule that we built on such steps called 22 of 50 published cases of selective deposition rightly (44%), where always saying “no selectivity” gets 25. What follows comes from the same states as the rates above. The precursor's uptake is how often an empty site gains it for at least a second. Where the bound molecule stays that long, every collision is assumed to count, less any that a calculated saddle before that state turns back. Otherwise it's the collisions times the chance of its likeliest reaction that leaves its central atom there. It has a range where a product can fall back or carry that atom off, or where the whole molecule, if it ignored its neighbours, would fill most sites but leaves within a second, as the further step that uses that state up takes a second or no time. Where r²SCAN+rVV10 has a by-product leave within that second, its calculated exit is the further step, and gives no range.", "log10_of_the_precursor's_uptake_on_Mo(110)_over_that_on_Si₃N₄": {"r²SCAN+rVV10": [0.0, 0.0, 0.1], "rev-vdW-DF2": [0.0, 0.1, 0.2], "optB88-vdW": [0.0, 0.0, 0.0], "spread": [0.0, 0.1, 0.2]}, "at_400_C": "By r²SCAN+rVV10, on Mo(110) the precursor is taken up by reacting (MoOF₄ → MoOF₃* + F*), at about 10^4 s⁻¹. On Mo(110) DFT didn't search for a barrier on the way to that path's start, so the rate may be too high. On Si₃N₄ the precursor is taken up by reacting (N–H* + MoOF₄ → N–MoOF₃* + HF), at about 10^4 s⁻¹. Its calculated uptake is within tenfold on the two by all 3 methods. It's over 1 s⁻¹ on both by all 3 methods."}, "run_times": {"about": "Measured hours of all the calculations that this pair draws on, most of which other records share. A card is a GPU.", "programs": ["dft", "dft", "PET-MAD-S 1.6.0", "simple-dftd3 1.7"], "r²SCAN+rVV10": {"core_hours": 345.31}, "rev-vdW-DF2": {"core_hours": 31.02}, "optB88-vdW": {"core_hours": 47.98}, "HSE06-D3(BJ)": {"core_hours": 20.98, "card_hours": 0.05}, "ωB97M-V": {"card_hours": 0.01}, "searches, and other runs": {"core_hours": 231.11, "card_hours": 0.15}}}